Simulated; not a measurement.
{"formula": "Bi2(SeO3)3", "space_group": "P2_1/c", "property": "elastic stiffness", "method": {"name": "r²SCAN, from the stresses under strains of about 1% with the atoms relaxed, at 0 K", "program": "dft", "known_error": "In our tests of r²SCAN on semiconductors and insulators without moments, the bulk modulus was typically 6% from the measured one (167 crystals), and the shear modulus 4%, mostly too high (57)."}, "notes": ["The constants are the independent ones, in Voigt's notation, with x along a and y in the plane of a and b.", "The first three moduli are a polycrystal's, as Hill's means of Reuss's and Voigt's bounds, and they give the sound speeds and the Debye temperature. The hydrostatic bulk modulus is a single crystal's, in the limit of zero pressure. The minimum conductivity is Cahill's estimate of what vibrations alone would carry in the same solid fully disordered, at high temperature, and isn't the crystal's.", "An elastically stable crystal can still have unstable vibrations.", "The values leave out spin–orbit coupling.", "The remaining notes are on the crystal's structure and ground state.", "With spin–orbit coupling a gap in r²SCAN is usually too narrow, so it needn't be nearer the real one than the gap without."], "caution": "The crystal's structure or ground state is in some doubt; see the notes after the results.", "structure": {"cell": {"a": 13.543, "b": 4.735, "c": 15.402, "beta": 117.67}, "sites": [["Bi", "4e", 0.1534, 0.1377, 0.3439], ["Bi", "4e", 0.3313, 0.1332, 0.6887], ["Se", "4e", 0.0682, 0.7165, 0.1234], ["Se", "4e", 0.3293, 0.6224, 0.5185], ["Se", "4e", 0.4286, 0.5934, 0.8673], ["O", "4e", 0.0452, 0.6505, 0.7181], ["O", "4e", 0.057, 0.0506, 0.4326], ["O", "4e", 0.1567, 0.0551, 0.6827], ["O", "4e", 0.2131, 0.7039, 0.4109], ["O", "4e", 0.288, 0.6789, 0.6061], ["O", "4e", 0.2976, 0.0359, 0.293], ["O", "4e", 0.3179, 0.2377, 0.0102], ["O", "4e", 0.4127, 0.5573, 0.3395], ["O", "4e", 0.4892, 0.0337, 0.3003]], "relaxed_in": "r²SCAN", "starting_structure": "a measured one from the Crystallography Open Database"}, "values": {"bulk_modulus_GPa": 29.0, "shear_modulus_GPa": 21.0, "young_modulus_GPa": 50.7, "poisson_ratio": 0.21, "elastically_stable": true, "elastic_constants_GPa": {"C11": 101, "C12": 12.0, "C13": 9.2, "C22": 47.5, "C23": 14.5, "C33": 52.6, "C44": 30.8, "C55": 12.5, "C66": 18.6, "C15": -12.0, "C25": 2.0, "C35": -0.8, "C46": 3.6}, "density_g_per_cm3": 6.07, "hydrostatic_bulk_modulus_GPa": 27.7, "bulk_modulus_bounds_GPa": [27.7, 30.3], "shear_modulus_bounds_GPa": [18.5, 23.4], "universal_anisotropy_index": 1.4, "bulk_over_shear_modulus": 1.38, "young_moduli_along_x_y_z_GPa": [85.4, 41.6, 47.8], "linear_compressibilities_along_x_y_z_per_TPa": [7.56, 14.7, 13.7], "longitudinal_sound_speed_km_per_s": 3.07, "transverse_sound_speed_km_per_s": 1.86, "mean_sound_speed_km_per_s": 2.05, "debye_temperature_K": 245, "minimum_lattice_thermal_conductivity_W_per_m_K": 0.6}, "ground_state": {"method": "r²SCAN", "program": "dft", "energy_above_hull_meV_per_atom": 0, "magnetic_order": "none"}, "notes_on_the_results": {"notes": ["The remaining notes are on the crystal's structure and ground state.", "The ground state's band edges weren't searched for again with spin–orbit coupling, so its gap with that may be too wide.", "Without spin–orbit coupling, a wide gap in r²SCAN of an oxide of Bi is typically within about 10% of the measured edge of absorption."]}, "run_times": {"this_property": ["r²SCAN relaxation in a fixed cell for the elastic constants, 9 runs (56 atoms, 24 k-points): from 36 s (3 steps) to 1.9 min (7 steps) on 16 vCPUs, summing to 13 min."]}}